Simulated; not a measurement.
{"formula": "Cu3Au3Al2", "space_group": "Pmmm", "property": "Bader charges", "method": {"name": "r²SCAN, with Bader's analysis of the density", "program": "our DFT code", "known_error": "In our tests on over 100 crystals, our DFT code's and VASP's mean charges of an element differed by 0.01 e in the median, and by about 0.3 e at most, in perchlorates, where our DFT code's match a calculation with all the electrons."}, "notes": ["Sites are numbered by element in the order of the structure's list, and are given only where an element's atoms differ by 0.05 e or more.", "A Bader charge is not an oxidation state: in a salt it's usually smaller, and in an alloy it also counts how the atoms share the space.", "Our own script averages the atoms' charges, and gives any maximum of the density on a bond between two like atoms of a non-metal or metalloid to those atoms.", "Electrons between the atoms, as in an electride, count as an atom's unless the density has a maximum there.", "The values leave out spin–orbit coupling."], "values": {"mean_charges_e": {"Cu": 0.03, "Au": -1.21, "Al": 1.76}, "charges_of_unlike_sites_e": {"Cu1": -0.26, "Cu2": 0.18, "Au1": -1.07, "Au2": -1.57, "Au3": -0.99}, "mean_basin_volumes_Å3": {"Cu": 12.4, "Au": 21.4, "Al": 7.2}}, "structure": {"cell": {"a": 4.074, "b": 4.088, "c": 6.957}, "sites": [["Cu", "1a", 0, 0, 0], ["Cu", "2s", 0.5, 0, 0.2387], ["Au", "1c", 0, 0, 0.5], ["Au", "1f", 0.5, 0.5, 0], ["Au", "1h", 0.5, 0.5, 0.5], ["Al", "2r", 0, 0.5, 0.2412]], "relaxed_in": "r²SCAN", "starting_structure": "a calculated one from the Alexandria database"}, "ground_state": {"method": "r²SCAN", "program": "our DFT code", "energy_above_hull_meV_per_atom": 38, "magnetic_order": "none"}, "run_times": {"this_property": ["Our DFT code, r²SCAN single point with Bader charges (8 atoms, 720 k-points): 35 s on 4 vCPUs (AMD EPYC)."]}}